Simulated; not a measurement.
{"formula": "CoRhIr4", "space_group": "Pmmn", "property": "magnetic ground state among collinear orders", "method": {"name": "r²SCAN", "program": "dft", "known_error": "On metals of V to Ni other than oxides and halides in our tests, it told rightly whether a magnet has a net moment or is an antiferromagnet in 82 of 96, made strong magnets' net moments 14% too large on average, and gave moments to 13 of 22 that have no magnetic order. Its competing phases and elements may have used any of our builds. Put on one zero, their energies agreed within 0.13 meV per atom in nine of ten, but about one magnetic run in fifty ended in another state."}, "notes": ["The moments are spins alone, and a site's is that within a sphere whose radius is about 0.4 of its atom's shortest bond.", "A label such as Ir1 counts that element's sites, in the structure's order.", "The values with spin–orbit coupling rest on a further run, with no atom moved and the spins started along c. All the others leave it out.", "r²SCAN puts the magnetic metals Cr, Fe and Co too low in energy beside many of their compounds, so one that has been made can seem unstable, most of all where that element is among its competing phases.", "Plain r²SCAN's moments in the antiferromagnetic metals that we tested were about right where the measured ones are large, but 1 to 2 μB too high where those are about 2 μB or less. Plain r²SCAN also gives moments, small or large, to many metals that have no magnetic order."], "caution": "Some of these results are doubtful; see the notes after them.", "values": {"magnetic_order": "antiferromagnetic", "kind_of_order_is_decided_in_this_method": true, "net_moment_μB_per_formula_unit": 0.0, "site_moments_μB": {"Co": [1.94, -1.94], "Rh": [0.06, -0.06], "Ir1": [0.1, -0.1], "Ir2": [0.11, -0.11]}, "with_spin_orbit": {"sizes_of_spin_moments_μB": {"Co": 1.92}}, "without_it_on_the_same_k_points": {"sizes_of_spin_moments_μB": {"Co": 1.94}}, "list_of_orders": [{"order": "the ground state's order (spins opposed in none of the Co–Co pairs at 3.79 Å, none at 4.64 Å and all at 5.39 Å)", "energy_meV_per_magnetic_atom": -65}, {"order": "spins opposed in none of the Co–Co pairs at 3.79 Å, half at 4.64 Å and all at 5.39 Å", "energy_meV_per_magnetic_atom": -38}, {"order": "spins opposed in all of the Co–Co pairs at 3.79 Å, half at 4.64 Å and all at 5.39 Å", "energy_meV_per_magnetic_atom": -15.5}, {"order": "spins opposed in none of the Co–Co pairs at 3.79 Å, all at 4.64 Å and all at 5.39 Å", "energy_meV_per_magnetic_atom": -11.7}, {"order": "parallel spins", "energy_meV_per_magnetic_atom": 0}]}, "structure": {"origin_choice": 2, "cell": {"a": 3.791, "b": 8.019, "c": 5.386}, "sites": [["Co", "2a", 0.25, 0.25, 0.1262], ["Rh", "2a", 0.25, 0.25, 0.625], ["Ir", "4e", 0.25, 0.5818, 0.1232], ["Ir", "4e", 0.25, 0.5843, 0.6278]], "relaxed_in": "r²SCAN", "starting_structure": "a calculated one from the Alexandria database"}, "ground_state": {"method": "r²SCAN", "program": "dft", "energy_above_hull_meV_per_atom": 21}, "notes_on_the_results": {"notes": ["By their coarse meshes of k-points, the list's energies can be several meV off.", "Spins are parallel out to 4.64 Å, and opposed in all of the Co–Co pairs at 5.39 Å and in all at 5.99 Å. The spins form (001) layers 1.4 to 4.0 Å apart, two up and two down.", "This is the lowest state found from nine collinear starts. The list's distances and energies, per Co, are from rougher runs with fewer k-points, on the structure relaxed from parallel spins. With the two compared states relaxed and with the full k-points, this state lies 66 meV per Co below parallel spins. The list leaves out further states, from −5.9 up."]}}